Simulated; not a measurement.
{"title": "A matched pair for the selective deposition of HfO₂: HfCp(NMe₂)₃, with SiMe₃(NMe₂) as the inhibitor, on W(110) and on Si₃N₄", "precursor": "HfCp(NMe₂)₃ [(cyclopentadienyl)tris(dimethylamido)hafnium]", "inhibitor": "SiMe₃(NMe₂) [(dimethylamino)trimethylsilane]", "co-reactant": "H₂O [water]", "series": ["Selective deposition: each precursor, after SiMe₃(NMe₂) [(dimethylamino)trimethylsilane], on two surfaces. The first is bare W(110), and the second is amorphous Si₃N₄ with 4.3 NH₂ and 4.3 NH per nm²", "Selective deposition: HfCp(NMe₂)₃ [(cyclopentadienyl)tris(dimethylamido)hafnium], after each inhibitor, on two surfaces. The first is bare W(110), and the second is amorphous Si₃N₄ with 4.3 NH₂ and 4.3 NH per nm²"], "method": "Plane-wave PAW DFT, on periodic slabs. Learned potentials quenched any glass and proposed the poses and paths, and r²SCAN+rVV10 refined the lowest, so it gives the structures, bond lengths and charges. The other functionals' energies are single points on those structures, with hybrids only where the slab has a gap. A lower pose or path may exist, and only a few sorts of first reaction were searched. On a layer those were up to three sorts at what is left of the surface, and one attack on the inhibitor.", "known_errors": "Such calculations failed our test of whether they predict a measured selectivity. A kinetic rule, which we fixed beforehand, turned their energies into a call of growth on one surface, on the other, or with no selectivity. It was right for 22 of 50 published cases (44%), where always saying “no selectivity” is right for 25. Of the 25 selective cases it got 6 and had 3 backwards, and it called 9 of the other 25 selective. Where all the functionals agreed it was right for 19 of 38. On 24 further cases it got 11, as does that same guess. This tests the slabs, the energies and that rule together, and says nothing of any one energy's accuracy. The simpler comparisons of rates that are given here weren't tested themselves, and neither they nor the methods' agreement should be read as a forecast of whether or where a film grows. Each surface is one small, ideal patch, which is taken to stay as it is. A rate is that of the most reactive site that was found, however scarce, so a face with few such sites can seem as reactive as one with many. Steps, grain boundaries, dirt, later reactions, the precursor's decomposition in the gas and the growth of nuclei are left out, so a ratio of first steps' rates isn't a film's selectivity. This method's transition states missed our check against measurements: r²SCAN+rVV10 put 18 of 19, mostly of small molecules on silicon and metals, lower against the gas than experiments do, and was off by 0.38 eV on average (76% of their mean size, or 3.7 decades in a rate at 250 °C), and rev-vdW-DF2 by 0.30 eV (59%). A second check judged r²SCAN+rVV10's mean errors by pass marks that we fixed beforehand. Its measurements are mostly of small molecules, and its desorptions mostly of weakly bound ones, near 200 K. The 55 free-energy barriers to desorption from metals were 22% off, mostly too high, which passes, but is no better than guessing one value for all (rev-vdW-DF2 was 30% off, mostly too low, and misses). Without Au and Ag r²SCAN+rVV10's error is 32%, which would miss. The 31 on bare oxides and graphite were 18% off, which passes (rev-vdW-DF2 was 29% off, and misses). The 20 prefactors of desorption were 1.5 decades off, mostly too high, which only just passes, but is no better than guessing one value for all. The 16 free-energy barriers to a first reaction on metals were 26% off, mostly too low, which misses (rev-vdW-DF2 was 26% off, mostly too low, and misses). The 14 free-energy barriers to a layer's decomposition on metals were 51% off, mostly too high, which misses, and is no better than guessing one value for all (rev-vdW-DF2 was 50% off, and misses). The worst was four times too high, in a perfect layer that left its fragments no free site, and 3 more layers gave no value. The 10 chances that a precursor reacts at a collision were 4.2 decades off, too high in 8, which misses, and is no better than guessing one value for all (rev-vdW-DF2 was 4.0 decades off, too high in 8, and misses). About half of those references are our estimates from the dose that saturates a face, whereas the calculation is for its best site. The 12 chances that H₂ or CH₄ reacts at a collision with a metal were 1.6 decades off, too high in 12, which passes (rev-vdW-DF2 was 1.0 decades off, too high in 10, and passes). The 43 full layers' densities were 27% off, which misses. On metals the outcome was right for 42 of 43 molecules that react on heating, and 18 of 27 that leave whole, which misses. Another 5 of its slowest cases hadn't ended. No rate was checked for a precursor of Mo, Ru or Hf, on a native oxide, or for any precursor on a layer. The Si₃N₄ slab isn't in its lowest form. The values here count from the slab as it was prepared, unless they say otherwise.", "definitions": "Energies are electronic ones, in eV, with no zero-point term. A binding energy, a top and a reaction energy count from the surface and the molecule apart, and are negative where they lie lower. A reaction's top is its highest saddle, or what stands in for one, and its products may lie higher still. Its barrier is that top above the whole molecule's bound state, as it's given. No barrier was searched between that state and the gas or a path's start, so the desorption barrier is taken as the binding's size. A reaction's values are those of the site where its path was followed, and its product may lie lower at another. A table of the fastest reaction's rates takes each method's own fastest at each temperature. But on a layer each reaction's way in from the gas was followed too, and gives the top where it's the harder step. A layer's loss counts from the intact layer, with any co-reactant apart. It's that of one of the better-held molecules, so a weaker one may go sooner, and the last ones later. A method that has no value for it is given r²SCAN+rVV10's in the fates. Those and the uptakes are a freshly dosed layer's, before any co-reactant. A star marks what is bound to the surface, and ·H a molecule or ligand that has taken up a hydrogen.", "rates": {"about": "Rates are by transition-state theory, from each named method's energies on r²SCAN+rVV10's structures, with a value for each temperature. The spread is the range of the methods' logarithms. rev-vdW-DF2 and optB88-vdW are close kin, so their agreement shows little. Gases are ideal, with their translation, rigid rotation, symmetry number and spin. Calculated vibrations are r²SCAN+rVV10's harmonic ones, of the whole molecule and of the surface's light atoms that it engages. A small imaginary one counts as real, and any under 50 cm⁻¹ is raised to that. Estimated vibrations come from a rule of ours, which turns a gas's rigid motions into soft vibrations and is fitted to calculated ones, so their prefactors are only typical ones. On 919 calculated states, most of them outside that fit, it misses the free energy's thermal part by 12% on average (about 13-fold in a rate at 280 °C), and by far more with bulky ligands, so it's shifted to match a like calculated state where there is one. For a bulky precursor that is bonded or reacting on an insulator's layer, that shift instead comes from fits of ours to how tightly its structure is held, made on about 4,000 calculated states. With each face left out in turn, they miss those states' thermal part by 5% on average (about threefold in a rate at 250 °C). They're less sure in the most crowded states, and at a top that is no saddle. On a conductor's layer the same fits are used, and are less sure, since they were made on insulators. They're corrected there by half of their mean miss on the clean face, for that precursor or else for others. Every site is taken to cover 0.2 nm², to match the calculated one, to ignore its neighbours and to trap each molecule that strikes it while it's empty. Desorption follows from that by detailed balance. “At once” marks a constant over kT/h, about 10¹³ s⁻¹, where this theory fails and no spread is given. A reaction's rate is how fast an unreacted site is converted for good, if that were its only reaction. A product can fall back until its by-product leaves, or until a further step uses it up, which is assumed to take a second. Only the time that a site spends unreacted is counted, so a rate can exceed that step's. A layer's group that leaves as a molecule counts as lost only once it's in the gas. An H atom that splits off an arriving molecule on a metal is assumed not to return. The rate includes the wait for a molecule, so it can't exceed the collisions, and methods that all reach that limit may still differ on the barrier. Tunnelling, other conformers and a weakly bound molecule's free gliding are left out, so the spread isn't the whole error. These are single steps on an ideal face, and not rates of growth.", "celsius": [150, 250, 350], "pressures_Pa": {"precursor": 10, "inhibitor": 100, "co-reactant": 100}}, "surfaces": {"W(110)": {"is": "bare W(110)", "work_function_eV": {"r²SCAN+rVV10": 4.99}}, "Si₃N₄": {"is": "amorphous Si₃N₄ with 4.3 NH₂ and 4.3 NH per nm²", "note": "This is one patch of 1.2 nm² of one glass, whose sites differ from each other and from other patches'. Its top has tetrahedra that share an edge, which may be unusually reactive.", "slab's_band_edges_from_the_vacuum_eV": {"r²SCAN+rVV10": {"highest_filled": -4.53, "lowest_empty": -0.76}, "HSE06-D3(BJ)": {"highest_filled": -5.15, "lowest_empty": -0.75}}}}, "precursor_on_the_clean_surfaces": {"W(110)": {"cell": "1.13 nm², 64 atoms before the gas, 3×3 k-points and 510 eV", "doubts": ["Some of these results are doubtful; see the notes after them."], "whole_molecule": {"held_by": "3 bonds between its Hf and the face's W, 7 bonds between its C and the face's W and 2 bonds between its N and the face's W", "shortest_distances_Å": {"its Hf to the face's W": 2.91, "its C to the face's W": 2.22, "its N to the face's W": 2.3}, "its_most_stretched_bond": "Hf–C, by 90%", "bader_charge_of_the_bound_molecule_e": -1.34, "binding_energy_eV": {"r²SCAN+rVV10": -4.46, "rev-vdW-DF2": -3.85, "optB88-vdW": -3.6, "spread": "0.86 eV (19%)"}, "vibrations": "calculated", "desorption": {"log10_prefactor_per_second_at_250_C": 22.3, "log10_rate_constant_per_second": {"r²SCAN+rVV10": [-31.5, -21.2, -14.2], "rev-vdW-DF2": [-24.2, -15.3, -9.3], "optB88-vdW": [-21.2, -12.9, -7.2], "spread": [10.3, 8.3, 7.0]}}}, "fastest_reaction_by_r²SCAN+rVV10_at_250_C": {"equation": "HfCp(NMe₂)₃ → C₁₁H₂₂HfN₃* + H*, by C–H scission", "doubts": ["Its top is the highest structure on the lowest way through all that DFT's search calculated, and may be no true saddle.", "Some of these results are doubtful; see the notes after them."], "sort": "scission of one of its C–H bonds", "lengths_at_its_top_Å": {"C–H, parting": 1.48}, "bader_charge_of_the_gas's_atoms_at_its_end_e": -2.16, "barrier_eV": {"r²SCAN+rVV10": 0.51, "rev-vdW-DF2": 0.52, "optB88-vdW": 0.62, "spread": "0.11 eV (22%)"}, "vibrations": "calculated", "log10_prefactor_per_second_at_250_C": 12.9, "notes_on_the_results": {"doubts": ["An approximate top stands in for its transition state, so its rate is rough.", "On its path the molecule comes near its periodic image, so the values include that contact."]}}, "log10_rate_of_the_fastest_reaction_per_site_per_second": {"r²SCAN+rVV10": [4.1, 4.1, 4.0], "rev-vdW-DF2": [4.1, 4.1, 4.0], "optB88-vdW": [4.1, 4.1, 4.0], "spread": [0.0, 0.0, 0.0]}, "other_reactions": [{"equation": "HfCp(NMe₂)₃ → Hf(C₅H₅)(NMe₂)₂* + NMe₂*", "doubts": ["Some of these results are doubtful; see the notes after them."], "notes_on_the_results": {"doubts": ["On its path the molecule comes near its periodic image, so the values include that contact.", "Its reaction energy is that of a lower form of the product, to which no way was calculated."]}}, {"equation": "HfCp(NMe₂)₃ → Hf(NMe₂)₃* + C₅H₅*", "no_result": "DFT followed it, but its top, its product or its rate was unsound, so its values are left out. As calculated it wasn't clearly faster than those that are given, though it might be."}], "notes_on_the_results": {"doubts": ["The bound molecule comes within 2.2 Å of its periodic image, so its energy includes that contact.", "The bound molecule has a bond far longer than in the gas (Hf–C, by 90%), so it's only loosely called whole. Its binding, and the barriers that count from it, are those of a molecule that has already opened or partly come apart."]}}, "Si₃N₄": {"cell": "1.16 nm², 105 atoms before the gas, 1×1 k-points and 510 eV", "doubts": ["Some of these results are doubtful; see the notes after them."], "whole_molecule": {"held_by": "1 hydrogen bond between its N and the face's H", "shortest_distances_Å": {"its N to the face's H": 2.15}, "bader_charge_of_the_bound_molecule_e": 0.0, "binding_energy_eV": {"r²SCAN+rVV10": -1.09, "rev-vdW-DF2": -0.96, "optB88-vdW": -1.28, "HSE06-D3(BJ)": -1.22, "ωB97M-V": -1.21, "spread": "0.32 eV (29%)"}, "vibrations": "calculated", "desorption": {"log10_prefactor_per_second_at_250_C": 19.2, "log10_rate_constant_per_second": {"r²SCAN+rVV10": [7.5, 9.8, 11.3], "rev-vdW-DF2": [9.1, 11.1, 12.3], "optB88-vdW": [5.3, 8.0, 9.8], "HSE06-D3(BJ)": [6.1, 8.6, 10.3], "ωB97M-V": [6.1, 8.6, 10.3], "spread": [3.8, 3.1, 2.5]}}}, "fastest_reaction_by_r²SCAN+rVV10_at_250_C": {"equation": "N–H* + HfCp(NMe₂)₃ → N–Hf(C₅H₅)(NMe₂)₂* + HNMe₂", "sort": "exchange of its NMe₂ with the face's N–H", "lengths_at_its_top_Å": {"N–H, parting": 1.25, "H–N, forming": 1.35, "Hf–N, forming": 2.56}, "barrier_eV": {"r²SCAN+rVV10": 0.61, "rev-vdW-DF2": 0.66, "optB88-vdW": 0.67, "HSE06-D3(BJ)": 0.62, "ωB97M-V": 0.67, "spread": "0.06 eV (10%)"}, "reaction_energy_with_the_by_product_in_the_gas_eV": {"r²SCAN+rVV10": -0.83, "rev-vdW-DF2": -0.72, "optB88-vdW": -0.96, "HSE06-D3(BJ)": -1.06, "ωB97M-V": -1.0, "spread": "0.34 eV (41%)"}, "desorption_barrier_of_the_by_product_eV": {"r²SCAN+rVV10": 0.34, "rev-vdW-DF2": 0.2, "optB88-vdW": 0.33, "HSE06-D3(BJ)": 0.26, "ωB97M-V": 0.4, "spread": "0.20 eV (59%)"}, "vibrations": "calculated", "log10_prefactor_per_second_at_250_C": 11.1}, "log10_rate_of_the_fastest_reaction_per_site_per_second": {"r²SCAN+rVV10": [1.5, 0.4, -0.4], "rev-vdW-DF2": [-0.6, -1.3, -1.8], "optB88-vdW": [3.0, 1.6, 0.7], "HSE06-D3(BJ)": [2.8, 1.5, 0.6], "ωB97M-V": [2.2, 1.0, 0.2], "spread": [3.6, 2.9, 2.5]}, "other_reactions": [{"equation": "N–H* + HfCp(NMe₂)₃ → N–Hf(NMe₂)₃* + CpH", "doubts": ["Some of these results are doubtful; see the notes after them."], "r²SCAN+rVV10": {"reaction_energy_with_the_by_product_in_the_gas_eV": -0.12}, "notes_on_the_results": {"doubts": ["On its path the molecule comes near its periodic image, so the values include that contact."]}}, {"equation": "HfCp(NMe₂)₃ → HfC₁₁H₂₃N₃*, with new covalent bonds", "no_result": "DFT followed it, but its top, its product or its rate was unsound, so its values are left out. As calculated it wasn't clearly faster than those that are given, though it might be."}], "notes_on_the_results": {"doubts": ["The search for poses also met a reacted state at about -1.5 eV in r²SCAN+rVV10, below the bound molecule and every product on the surface that is given. No path to it is given, so the molecule may be held more firmly than these values and rates suggest."]}}}, "inhibitor_on_the_clean_surfaces": {"W(110)": {"cell": "1.13 nm², 64 atoms before the gas, 3×3 k-points and 510 eV", "whole_molecule": {"held_by": "1 bond between its N and the face's W", "shortest_distances_Å": {"its N to the face's W": 2.41}, "its_most_stretched_bond": "Si–N, by 6%", "bader_charge_of_the_bound_molecule_e": -0.08, "binding_energy_eV": {"r²SCAN+rVV10": -1.38, "rev-vdW-DF2": -1.11, "optB88-vdW": -1.14, "spread": "0.27 eV (20%)"}, "vibrations": "calculated", "desorption": {"log10_prefactor_per_second_at_250_C": 19.1, "log10_rate_constant_per_second": {"r²SCAN+rVV10": [3.1, 6.2, 8.3], "rev-vdW-DF2": [6.4, 8.8, 10.5], "optB88-vdW": [6.1, 8.6, 10.2], "spread": [3.3, 2.6, 2.2]}}}, "fastest_reaction_by_r²SCAN+rVV10_at_250_C": {"equation": "SiMe₃(NMe₂) → C₅H₁₄NSi* + H*, by C–H scission", "doubts": ["Some of these results are doubtful; see the notes after them."], "sort": "scission of one of its C–H bonds", "lengths_at_its_top_Å": {"C–H, parting": 1.39}, "bader_charge_of_the_gas's_atoms_at_its_end_e": -1.13, "barrier_eV": {"r²SCAN+rVV10": 0.32, "rev-vdW-DF2": 0.34, "optB88-vdW": 0.43, "spread": "0.11 eV (34%)"}, "top_eV": {"r²SCAN+rVV10": -1.06, "rev-vdW-DF2": -0.76, "optB88-vdW": -0.7, "spread": "0.36 eV (34%)"}, "reaction_energy_eV": {"r²SCAN+rVV10": -2.61, "rev-vdW-DF2": -2.16, "optB88-vdW": -2.03, "spread": "0.58 eV (22%)"}, "vibrations": "calculated", "log10_prefactor_per_second_at_250_C": 12.1, "notes_on_the_results": {"doubts": ["Its reaction energy is that of a lower form of the product, to which no way was calculated."]}}, "log10_rate_of_the_fastest_reaction_per_site_per_second": {"r²SCAN+rVV10": [5.4, 5.3, 5.3], "rev-vdW-DF2": [5.4, 5.3, 4.8], "optB88-vdW": [5.4, 5.2, 4.4], "spread": [0.0, 0.1, 0.9]}, "other_reactions": [{"equation": "SiMe₃(NMe₂) → SiMe₃* + NMe₂*", "doubts": ["Some of these results are doubtful; see the notes after them."], "r²SCAN+rVV10": {"reaction_energy_eV": -2.57}, "notes_on_the_results": {"doubts": ["No path was found.", "On its path the molecule comes near its periodic image, so the values include that contact."]}}]}, "Si₃N₄": {"cell": "1.16 nm², 105 atoms before the gas, 1×1 k-points and 510 eV", "whole_molecule": {"held_by": "1 hydrogen bond between its N and the face's H", "shortest_distances_Å": {"its N to the face's H": 2.12}, "bader_charge_of_the_bound_molecule_e": 0.01, "binding_energy_eV": {"r²SCAN+rVV10": -0.71, "rev-vdW-DF2": -0.63, "optB88-vdW": -0.85, "HSE06-D3(BJ)": -0.76, "ωB97M-V": -0.79, "spread": "0.22 eV (31%)"}, "vibrations": "calculated", "desorption": {"log10_prefactor_per_second_at_250_C": 17.7, "log10_rate_constant_per_second": {"r²SCAN+rVV10": [10.6, 12.0, 12.9], "rev-vdW-DF2": [11.5, 12.8, "at once"], "optB88-vdW": [9.0, 10.7, 11.8], "HSE06-D3(BJ)": [10.0, 11.5, 12.5], "ωB97M-V": [9.7, 11.3, 12.3], "spread": [2.5, 2.1, null]}}}, "fastest_reaction_by_r²SCAN+rVV10_at_250_C": {"equation": "N–H* + SiMe₃(NMe₂) → N–SiMe₃* + HNMe₂", "sort": "exchange of its NMe₂ with the face's N–H", "lengths_at_its_top_Å": {"N–H, parting": 1.58, "H–N, forming": 1.1, "Si–N, forming": 2.41}, "barrier_eV": {"r²SCAN+rVV10": 1.38, "rev-vdW-DF2": 1.32, "optB88-vdW": 1.37, "HSE06-D3(BJ)": 1.37, "ωB97M-V": 1.45, "spread": "0.13 eV (9%)"}, "top_eV": {"r²SCAN+rVV10": 0.67, "rev-vdW-DF2": 0.69, "optB88-vdW": 0.52, "HSE06-D3(BJ)": 0.61, "ωB97M-V": 0.66, "spread": "0.17 eV (25%)"}, "reaction_energy_with_the_by_product_in_the_gas_eV": {"r²SCAN+rVV10": -0.42, "rev-vdW-DF2": -0.34, "optB88-vdW": -0.43, "HSE06-D3(BJ)": -0.54, "ωB97M-V": -0.44, "spread": "0.20 eV (48%)"}, "desorption_barrier_of_the_by_product_eV": {"r²SCAN+rVV10": 0.5, "rev-vdW-DF2": 0.45, "optB88-vdW": 0.59, "HSE06-D3(BJ)": 0.53, "ωB97M-V": 0.55, "spread": "0.14 eV (28%)"}, "vibrations": "calculated", "log10_prefactor_per_second_at_250_C": 11.4}, "log10_rate_of_the_fastest_reaction_per_site_per_second": {"r²SCAN+rVV10": [-9.9, -8.2, -7.1], "rev-vdW-DF2": [-10.1, -8.4, -7.2], "optB88-vdW": [-8.0, -6.8, -5.9], "HSE06-D3(BJ)": [-9.2, -7.7, -6.6], "ωB97M-V": [-9.8, -8.1, -7.0], "spread": [2.1, 1.6, 1.3]}}}, "inhibitor_layers": {"W(110)": {"form": "a layer of SiC₅H₁₄N from SiMe₃(NMe₂), held by C–W and N–W bonds (SiMe₃(NMe₂) → SiC₅H₁₄N* + ½ H₂)", "molecules_in_the_cell": 3, "molecules_per_nm2": 2.0, "height_Å": 5.4, "bonds_to_the_face": {"Si–W": {"for_each_molecule": 0.3, "mean_Å": 3.18}, "C–W": {"for_each_molecule": 2.3, "mean_Å": 2.36}, "N–W": {"for_each_molecule": 1.0, "mean_Å": 2.4}}, "share_of_the_face_hidden_from_above": 0.84, "widest_opening_from_above_Å": 1.4, "widest_opening_with_one_missing_Å": 7.0, "energy_of_adding_the_first_eV": {"r²SCAN+rVV10": -1.63, "rev-vdW-DF2": -1.39, "optB88-vdW": -1.34, "spread": "0.29 eV (18%)"}, "loss_by_heat": {"equation": "C₅H₁₄NSi* → CH₂* + C₄H₁₂NSi*", "doubts": ["Only the scission of one of each molecule's Si–C bonds was searched. Its other bonds may part far sooner.", "Some of these results are doubtful; see the notes after them."], "top_eV": {"r²SCAN+rVV10": 0.15, "rev-vdW-DF2": 0.16, "optB88-vdW": 0.23, "spread": "0.08 eV (53%)"}, "reaction_energy_eV": {"r²SCAN+rVV10": -0.3, "rev-vdW-DF2": -0.24, "optB88-vdW": -0.12, "spread": "0.18 eV (60%)"}, "vibrations": "calculated and estimated", "log10_rate_of_crossing_its_top_per_molecule_per_second": {"r²SCAN+rVV10": [10.7, 11.0, 11.3], "rev-vdW-DF2": [10.5, 10.9, 11.1], "optB88-vdW": [9.7, 10.2, 10.6], "spread": [1.0, 0.8, 0.7]}, "notes_on_the_results": {"doubts": ["By r²SCAN+rVV10 at 250 °C its product mostly falls back, so its rate of crossing is an upper limit on its decomposing by this path.", "In C₅H₁₄NSi* → CH₂* + C₄H₁₂NSi* nothing was followed to the gas. Its products lie where the path ended, which may be far above their lowest places. So the molecule may decompose nearly as fast as it crosses that top."]}}, "loss_by_H₂O": {"equation": "C₅H₁₄NSi* + H₂O → SiMe₃(NMe₂) + OH*", "doubts": ["Some of these results are doubtful; see the notes after them."], "top_eV": {"r²SCAN+rVV10": 0.29, "rev-vdW-DF2": 0.3, "optB88-vdW": 0.22, "spread": "0.08 eV (28%)"}, "reaction_energy_with_the_by_product_in_the_gas_eV": {"r²SCAN+rVV10": 0.43, "rev-vdW-DF2": 0.32, "optB88-vdW": 0.3, "spread": "0.13 eV (30%)"}, "the_same_with_the_product_settled_to_a_lower_form_which_the_rates_do_not_use_eV": {"r²SCAN+rVV10": 0.1, "rev-vdW-DF2": 0.02, "optB88-vdW": 0.02, "spread": "0.08 eV (80%)"}, "vibrations": "calculated", "log10_rate_per_molecule_per_second": {"r²SCAN+rVV10": [-1.4, -0.8, -0.4], "rev-vdW-DF2": [-1.6, -1.0, -0.5], "optB88-vdW": [-0.6, -0.1, 0.2], "spread": [1.0, 0.9, 0.7]}, "notes_on_the_results": {"doubts": ["The layer is crowded, in that its weakest molecule gains 0.3 eV less than a lone one in r²SCAN+rVV10. Any one molecule's loss can relieve that, so a fast loss may only thin the layer."]}}}, "Si₃N₄": {"no_layer": "No layer was built, since by r²SCAN+rVV10 the whole molecule leaves within a second even at 100 °C, and no reaction that was found would leave a lasting product within an hour at 1 kPa and up to 400 °C."}}, "precursor_on_a_full_layer": {"W(110)": {"note": "These take the layer as given, though r²SCAN+rVV10 doesn't show it to stay at 150 or 250 or 350 °C.", "cell": "1.48 nm², with 147 atoms in the slab and its layer, 2×2 k-points and a cutoff of 510 eV", "not_searched": ["The clean face's reaction HfCp(NMe₂)₃ → Hf(NMe₂)₃* + C₅H₅* wasn't searched here."], "whole_molecule": {"held_by": "no bond or hydrogen bond, going by distances", "shortest_distances_Å": {"its C to an inhibitor's H": 2.58}, "height_of_its_Hf_above_the_undisturbed_layer's_highest_heavy_atom_Å": 2.7, "bader_charge_of_the_bound_molecule_e": 0.0, "binding_energy_eV": {"r²SCAN+rVV10": -0.68, "rev-vdW-DF2": -0.61, "optB88-vdW": -0.91, "spread": "0.30 eV (44%)"}, "vibrations": "estimated", "desorption": {"log10_rate_constant_per_second": {"r²SCAN+rVV10": [12.3, "at once", "at once"], "rev-vdW-DF2": ["at once", "at once", "at once"], "optB88-vdW": [9.7, 11.5, 12.7]}}}, "fastest_reaction_by_r²SCAN+rVV10_at_250_C": {"equation": "HfCp(NMe₂)₃ → C₁₁H₂₂HfN₃* + H*, by C–H scission", "doubts": ["Some of these results are doubtful; see the notes after them."], "sort": "scission of one of its C–H bonds", "lengths_at_its_top_Å": {"C–H, parting": 1.45}, "barrier_eV": {"r²SCAN+rVV10": 1.23, "rev-vdW-DF2": 1.35, "optB88-vdW": 1.38, "spread": "0.15 eV (12%)"}, "top_eV": {"r²SCAN+rVV10": 0.55, "rev-vdW-DF2": 0.74, "optB88-vdW": 0.47, "spread": "0.27 eV (49%)"}, "reaction_energy_eV": {"r²SCAN+rVV10": -0.44, "rev-vdW-DF2": -0.14, "optB88-vdW": -0.42, "spread": "0.30 eV (68%)"}, "vibrations": "estimated", "log10_prefactor_per_second_at_250_C": 11.8, "notes_on_the_results": {"doubts": ["By r²SCAN+rVV10 at 250 °C its H could return within a second, so its rate holds only if that H is carried off.", "The search moved inhibitors by up to 2.7 Å across the face, and the energies include that. No barrier to those moves was calculated, so the layer may block more than this shows."]}}, "log10_rate_of_the_fastest_reaction_per_site_per_second": {"r²SCAN+rVV10": [-8.4, -7.5, -6.8], "rev-vdW-DF2": [-10.7, -9.3, -8.4], "optB88-vdW": [-7.5, -6.8, -6.2], "spread": [3.2, 2.5, 2.2]}}}, "precursor_on_a_layer_with_one_molecule_missing": {"W(110)": {"note": "These take the layer as given, though r²SCAN+rVV10 doesn't show it to stay at 150 or 250 or 350 °C.", "cell": "1.48 nm², with 126 atoms in the slab and its layer, 2×2 k-points and a cutoff of 510 eV", "not_searched": ["No further reaction was searched, since in the learned potential the precursor reacts freely with the face itself."], "whole_molecule": {"held_by": "bonding of its C to the face's W", "shortest_distances_Å": {"its C to the face's W": 2.13}, "height_of_its_Hf_above_the_undisturbed_layer's_highest_heavy_atom_Å": -0.5, "bader_charge_of_the_bound_molecule_e": -1.07, "binding_energy_eV": {"r²SCAN+rVV10": -2.19, "rev-vdW-DF2": -1.85, "optB88-vdW": -1.89, "spread": "0.34 eV (16%)"}, "vibrations": "estimated", "desorption": {"log10_prefactor_per_second_at_250_C": 20.6, "log10_rate_constant_per_second": {"r²SCAN+rVV10": [-6.0, -0.9, 2.5], "rev-vdW-DF2": [-2.0, 2.4, 5.3], "optB88-vdW": [-2.4, 2.0, 4.9], "spread": [4.0, 3.3, 2.8]}}}, "fastest_reaction_by_r²SCAN+rVV10_at_250_C": {"equation": "HfCp(NMe₂)₃ → C₁₁H₂₂HfN₃* + H*, by C–H scission", "doubts": ["Some of these results are doubtful; see the notes after them."], "sort": "scission of one of its C–H bonds", "lengths_at_its_top_Å": {"C–H, parting": 1.39}, "barrier_eV": {"r²SCAN+rVV10": 0.74, "rev-vdW-DF2": 0.9, "optB88-vdW": 0.93, "spread": "0.19 eV (26%)"}, "top_eV": {"r²SCAN+rVV10": -1.45, "rev-vdW-DF2": -0.96, "optB88-vdW": -0.96, "spread": "0.49 eV (34%)"}, "reaction_energy_eV": {"r²SCAN+rVV10": -2.89, "rev-vdW-DF2": -2.26, "optB88-vdW": -2.23, "spread": "0.66 eV (23%)"}, "vibrations": "estimated", "log10_prefactor_per_second_at_250_C": 9.3, "notes_on_the_results": {"doubts": ["Its saddle wasn't followed down to the reactants and the products."]}}, "log10_rate_of_the_fastest_reaction_per_site_per_second": {"r²SCAN+rVV10": [0.1, 1.8, 3.0], "rev-vdW-DF2": [-1.8, 0.3, 0.5], "optB88-vdW": [-2.2, 0.0, 0.5], "spread": [2.3, 1.8, 2.5]}}}, "comparison": {"about": "These are calculated steps on ideal slabs, and no forecast of whether or where a film grows, even where the methods agree. A rule that we built on such steps called 22 of 50 published cases of selective deposition rightly (44%), where always saying “no selectivity” gets 25. What follows comes from the same states as the rates above. The precursor's uptake is how often an empty site gains it for at least a second. Where the bound molecule stays that long, every collision is assumed to count, less any that a calculated saddle before that state turns back. Otherwise it's the collisions times the chance of its likeliest reaction that leaves its central atom there. It has a range where a product can fall back or carry that atom off, or where the whole molecule, if it ignored its neighbours, would fill most sites but leaves within a second, as the further step that uses that state up takes a second or no time. Where r²SCAN+rVV10 has a by-product leave within that second, its calculated exit is the further step, and gives no range. By our own criterion the inhibitor stays where a lone molecule takes the layer's form within 100 s at 100 Pa, and then can't return to the gas within a second. A form that loses an H to a metal, or an acidic one to a bare metallic nitride's N or a metal's adsorbed O (whose hop to the metal is assumed), stays instead unless it's over 0.2 eV uphill in free energy, with that H adsorbed or gone as H₂ at 0.1 Pa, and always where we lack the H's energy. The layer is then taken to be complete, unless heat removes one of its molecules, or takes one over the top of a scission on a metal (other than a β hydrogen's), within a second, which may only thin it, and the precursor then has no rate. Nor has it where a form that wouldn't last crosses such a top, or loses one of two fragments other than H, sooner than it returns to the gas. Otherwise, where no form stays the surface is taken to be clean, though a few molecules may still break there, and where only another form does, whose layer wasn't calculated, the precursor has no rate. A layer is full by our own cut-off on what a further molecule gains, and a missing molecule's site is as it was before the inhibitor came. Further bonds, cross-links and reactions of a molecule's leftover ligands are left out, and only a few sorts of loss were searched. A form that has given off a by-product is assumed not to return, though on a hydroxylated oxide it might, by taking a neighbouring OH's proton.", "the_inhibitor's_fate": {"W(110)": {"note": "These leave out a possible way of decomposing, which wasn't searched.", "r²SCAN+rVV10": ["thins or decomposes", "thins or decomposes", "thins or decomposes"], "rev-vdW-DF2": ["thins or decomposes", "thins or decomposes", "thins or decomposes"], "optB88-vdW": ["thins or decomposes", "thins or decomposes", "thins or decomposes"]}, "Si₃N₄": {"r²SCAN+rVV10": ["reacts too slowly to stay", "reacts too slowly to stay", "reacts too slowly to stay"], "rev-vdW-DF2": ["reacts too slowly to stay", "reacts too slowly to stay", "reacts too slowly to stay"], "optB88-vdW": ["reacts too slowly to stay", "reacts too slowly to stay", "reacts too slowly to stay"], "HSE06-D3(BJ)": ["reacts too slowly to stay", "reacts too slowly to stay", "reacts too slowly to stay"], "ωB97M-V": ["reacts too slowly to stay", "reacts too slowly to stay", "reacts too slowly to stay"]}}, "log10_of_the_precursor's_uptake_on_W(110)_over_that_on_Si₃N₄": {"without the inhibitor": {"r²SCAN+rVV10": [2.6, 3.7, 4.4], "rev-vdW-DF2": [4.7, 5.4, 5.8], "optB88-vdW": [1.1, 2.4, 3.3], "spread": [3.6, 3.0, 2.5]}}, "at_250_C": {"the inhibitor": "By r²SCAN+rVV10, on W(110) the inhibitor thins or decomposes, and on Si₃N₄ it reacts too slowly to stay. On W(110) heat breaks up a better-held molecule of the layer in very roughly 10^-11 s (C₅H₁₄NSi* → CH₂* + C₄H₁₂NSi*, -0.3 eV), though its fragments may rejoin. What that leaves can differ from the calculated gap. On W(110) H₂O removes a better-held molecule of the layer in about 10^1 s (C₅H₁₄NSi* + H₂O → SiMe₃(NMe₂) + OH*, +0.4 eV), which may only thin it, as it's crowded. What that leaves can differ from the calculated gap.", "without the inhibitor": "By r²SCAN+rVV10, on W(110) the precursor binds by 4.5 eV and stays, and is assumed to be taken up at every collision, which is an upper limit, as any barrier on its way in is left out. On W(110) its bound state already has a bond far longer than in the gas, and so is partly reacted. On Si₃N₄ the precursor is taken up by reacting (N–H* + HfCp(NMe₂)₃ → N–Hf(C₅H₅)(NMe₂)₂* + HNMe₂), at about 10^0 s⁻¹. On Si₃N₄ a reaction whose path wasn't found could be faster. Its calculated uptake is at least tenfold faster on W(110) by all 3 methods. It's over 1 s⁻¹ on both by r²SCAN+rVV10 and optB88-vdW."}}, "run_times": {"about": "Measured hours of all the calculations that this pair draws on, most of which other records share. A card is a GPU.", "programs": ["dft", "dft", "PET-MAD-S 1.6.0", "simple-dftd3 1.7"], "r²SCAN+rVV10": {"core_hours": 1728.38, "card_hours": 0.26}, "rev-vdW-DF2": {"core_hours": 117.97}, "optB88-vdW": {"core_hours": 126.11}, "HSE06-D3(BJ)": {"core_hours": 1.15, "card_hours": 0.08}, "ωB97M-V": {"core_hours": 2.32, "card_hours": 0.15}, "searches, and other runs": {"core_hours": 419.25, "card_hours": 0.17}}}